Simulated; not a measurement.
{"formula": "Sc2RuCu", "space_group": "Fm-3m", "property": "Bader charges", "method": {"name": "r²SCAN, with Bader's analysis of the density", "program": "our DFT code", "known_error": "In our tests on over 100 crystals, our DFT code's and VASP's mean charges of an element differed by 0.01 e in the median, and by about 0.3 e at most, in perchlorates, where our DFT code's match a calculation with all the electrons."}, "notes": ["A Bader charge is not an oxidation state: in a salt it's usually smaller, and in an alloy it also counts how the atoms share the space.", "Our own script averages the atoms' charges, and gives any maximum of the density on a bond between two like atoms of a non-metal or metalloid to those atoms.", "Electrons between the atoms, as in an electride, count as an atom's unless the density has a maximum there."], "structure": {"cell": {"a": 6.419}, "sites": [["Sc", "8c", 0.25, 0.25, 0.25], ["Ru", "4a", 0, 0, 0], ["Cu", "4b", 0.5, 0.5, 0.5]], "relaxed_in": "r²SCAN", "starting_structure": "a calculated one from the Open Quantum Materials Database"}, "values": {"mean_charges_e": {"Sc": 1.49, "Ru": -1.95, "Cu": -1.03}, "mean_basin_volumes_Å3": {"Sc": 10.7, "Ru": 26.1, "Cu": 18.7}}, "ground_state": {"method": "r²SCAN", "program": "our DFT code", "energy_above_hull_meV_per_atom": 15, "magnetic_order": "none"}, "notes_on_the_results": {"notes": ["The remaining notes are on the crystal's structure and ground state.", "The crystal lies 15 meV per atom above another structure of this formula, one from OQMD in space group P4/mmm."]}, "run_times": {"this_property": ["Our DFT code, r²SCAN single point with Bader charges (4 atoms, 15×15×15 k-mesh): 11 s on 4 vCPUs (AMD EPYC)."]}}